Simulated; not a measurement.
{"formula": "(ClO2)BF4", "space_group": "Cc", "property": "orbital make-up of the electronic states", "method": {"name": "r²SCAN+rVV10, with Löwdin's projections of the states", "program": "our DFT code", "known_error": "In our tests on 61 crystals, our DFT code and VASP agreed within 0.05 eV on a centre and 1 point on a share nine times in ten, but another choice of orbitals often changes a share by 10 to 60% of itself, and typically moves a centre by 0.1 eV, or by 0.3 for an early metal's d and 0.7 for a metal's p."}, "notes": ["Our DFT code projects the states on free atoms' orbitals, made orthogonal by Löwdin's method, and our own script averages over energy, so counts and shares are approximate.", "A shell's centre is the mean energy of the middle 80% of its filled states, over all its element's atoms, and its marks are the means around their 10% and 90% points. Its count includes its share of the bonds, so a formally empty shell has one too.", "What a shell has below the lowest energy that is counted, as in the 2s bands of N, O and F, is left out, so its count can be short.", "Energies are from the valence-band top, and states are counted down to −12 eV. A shell may have gaps between its marks, so its centre is a mean and needn't be a level. Weight in a distant band can pull a mark far out, and the centre too.", "The shares of the highest filled and the lowest empty state are means over any states that are degenerate with them. Those within 0.3 eV can differ, since a flatter band nearby can outweigh that state.", "The rest of the states lies in shells that aren't named, such as most elements' outer s, or in no orbital, as between the atoms.", "The remaining notes are on the crystal's structure and ground state.", "In a crystal of molecules, the gap in r²SCAN+rVV10 was typically 35 to 45% narrower than by G₀W₀ in our tests."], "structure": {"cell": {"a": 5.226, "b": 8.246, "c": 9.389, "beta": 100}, "sites": [["B", "4a", 0, 0.0743, 0], ["Cl", "4a", 0.0024, 0.429, 0.2367], ["O", "4a", 0.4286, 0.2135, 0.8029], ["O", "4a", 0.4496, 0.0798, 0.2972], ["F", "4a", 0.1454, 0.2093, 0.048], ["F", "4a", 0.1423, 0.0684, 0.5482], ["F", "4a", 0.2632, 0.4264, 0.5471], ["F", "4a", 0.4526, 0.4299, 0.3457]], "relaxed_in": "r²SCAN+rVV10", "starting_structure": "a measured one from the Crystallography Open Database"}, "values": {"filled_shells": {"B 2p": {"electrons_per_atom": 0.8, "centre_eV": -4.02, "lower_mark_eV": -4.4, "upper_mark_eV": -3.1}, "Cl 3p": {"electrons_per_atom": 2.7, "centre_eV": -6.69, "lower_mark_eV": -9.2, "upper_mark_eV": -3.9}, "O 2p": {"electrons_per_atom": 4.3, "centre_eV": -3.18, "lower_mark_eV": -6.9, "upper_mark_eV": -0.8}, "F 2p": {"electrons_per_atom": 5.5, "centre_eV": -1.82, "lower_mark_eV": -4.6, "upper_mark_eV": -0.2}}, "shares_within_0.3_eV_of_the_valence_band_top_percent": {"F 2p": 93, "O 2p": 5, "Cl 3p": 1, "the rest": 1}, "shares_within_0.3_eV_of_the_conduction_band_bottom_percent": {"O 2p": 51, "Cl 3p": 39, "F 2p": 8, "the rest": 2}, "shares_of_the_highest_filled_state_percent": {"F 2p": 94, "O 2p": 4, "the rest": 1}, "shares_of_the_lowest_empty_state_percent": {"O 2p": 52, "Cl 3p": 39, "F 2p": 6, "the rest": 2}}, "ground_state": {"method": "r²SCAN+rVV10", "program": "our DFT code", "energy_above_hull_meV_per_atom": 0, "magnetic_order": "none"}, "notes_on_the_results": {"notes": ["The remaining notes are on the crystal's structure and ground state.", "Its volume ends 12% smaller than in the measured structure from which it began. The calculation leaves out thermal and zero-point expansion."]}, "run_times": {"this_property": ["Our DFT code, r²SCAN+rVV10 single point with density of states (16 atoms, 108 k-points, 1,014-point k-mesh for the density of states): 47 s on 16 vCPUs (AMD EPYC)."]}}